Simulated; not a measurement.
{"formula": "La3AlO6", "space_group": "Cmc2_1", "property": "point defect", "of": {"defect": "Cl on O's site", "site": ["O", "4a", 0, 0.4487, 0.6876]}, "method": {"name": "HSE06 supercell at one k-point, with the atoms held where r²SCAN left them after a search in PBEsol, and corrected for its size", "program": "VASP 6.6.1, with our DFT code for the band gap and the permittivities, and pydefect 0.10.1 for the correction", "known_error": "Twenty donors' levels were 0.13 eV from measured ones on average, but the eight deeper than 0.1 eV were 0.3 off and the worst 1.2."}, "notes": ["Only the nearest neighbours are listed, so longer bonds may be left out.", "The remaining notes are on the crystal's structure and ground state.", "The gap in r²SCAN is typically 20 to 30% too narrow, by our tests."], "caution": "Some of these results are doubtful; see the notes after them.", "structure": {"cell": {"a": 9.367, "b": 11.782, "c": 5.637}, "sites": [["La", "4a", 0, 0.1062, 0], ["La", "8b", 0.1929, 0.3924, 0.0357], ["Al", "4a", 0, 0.307, 0.5763], ["O", "4a", 0, 0.2875, 0.2642], ["O", "4a", 0, 0.4487, 0.6876], ["O", "8b", 0.147, 0.2418, 0.726], ["O", "8b", 0.159, 0.0107, 0.2715]], "relaxed_in": "r²SCAN", "starting_structure": "a calculated one from the Materials Project"}, "values": {"host_band_gap_eV": 5.8, "stable_charges": [1, -1], "further_charges_may_be_stable": true, "transition_levels": [{"charges": "+1/-1", "above_valence_band_eV": 4.98, "below_conduction_band_eV": 0.82}]}, "ground_state": {"method": "r²SCAN", "program": "our DFT code", "energy_above_hull_meV_per_atom": 23, "magnetic_order": "none"}, "notes_on_the_results": {"notes": ["Charges from +1 to −1 were calculated, in a supercell of 80 atoms whose images lie 10.9 Å apart. There, at one mean-value k-point, away from Γ, VASP relaxed 13 defect structures with PBEsol, and then, with r²SCAN, the best at each charge that the defect held. A relaxation stops, often at its first step in the second functional, once it is predicted to gain under 4 meV more in the first or 8 meV in the second, and that gain is counted. One that runs out of steps may have up to 50 meV left. The size correction (after Kumagai and Oba) uses a static permittivity of 16.1 to 18.8 by axis. Of three sites it is on the one that is lowest at a charge of +1, by 0.35 and 0.88 eV in PBEsol. Its other charges were started only there, and on another site its levels may differ. Of the four sites that O has, only three were calculated.", "VASP then ran HSE06 on four of the defect's structures and on the perfect cell, with the atoms held. Those are the states that were stable in r²SCAN or might become so, and the hybrid hasn't tested any other charge. The valence-band top is the perfect cell's highest level, moved by r²SCAN's step from its k-point to the true top, and the gap of 5.8 eV is HSE06's by our DFT code.", "As the Fermi level rises through the gap, the defect's charge goes from +1 to −1. (+1/−1) lies 4.98 eV above the valence-band top and 0.82 eV below the conduction-band bottom. It takes more than one electron at once, but there the charge 0 lies 0.07 eV higher, so near that a negative U isn't shown.", "Counting from the valence-band top, the study from r²SCAN's energies, in the same gap, has (+1/−1) at 4.91 eV.", "At a charge of +1, it has 1 Al at 2.24 Å and 4 La at 2.92 to 3.00 Å, where O had 1 Al at 1.78 Å and 4 La at 2.74 Å. At a charge of −1, it has 1 Al at 2.71 Å, 4 La at 2.88 to 2.98 Å and 8 O at 2.91 to 3.27 Å, where O had 1 Al at 1.78 Å, 4 La at 2.74 Å and 8 O at 2.81 to 3.26 Å, and one Al atom has moved 0.9 Å away from the defect's site.", "Much of the conduction-band bottom lies on La, whose 4f levels r²SCAN misplaces, so the defect's levels are less sure than usual.", "HSE06 often makes so wide a gap too narrow, by a few tenths of an eV or, in the widest, by over 2 eV, so levels may lie further from one edge or both than is given, and one just inside the true gap may be missed."]}, "run_times": {"this_property": ["Our DFT code, r²SCAN single point (20 atoms, 32 k-points): 15 s on 4 vCPUs (AMD EPYC).", "Our DFT code, HSE06 single point (20 atoms, 16 k-points): 80 s on 16 vCPUs (AMD EPYC).", "Our DFT code, r²SCAN single point with band energies (20 atoms, 54 k-points, bands at 4 k-points): 22 s on 4 vCPUs (AMD EPYC).", "Our DFT code, r²SCAN DFPT Γ-point phonons, permittivity and Born charges with their ground state (20 atoms, 32 k-points, further k-points of its own for the field's response): 48 s on 16 vCPUs (AMD EPYC).", "pydefect, finite-size charge corrections, 18 runs: 2 to 4 s each on 4 vCPUs (AMD EPYC), summing to 48 s.", "Its runs, timed or not, include those on the perfect crystal, and the semilocal search for the defect's structures."]}}